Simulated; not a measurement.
{"formula": "KAu2", "space_group": "P6_3/mmc", "property": "Bader charges", "method": {"name": "r²SCAN, with Bader's analysis of the density", "program": "our DFT code", "known_error": "In our tests on over 100 crystals, our DFT code's and VASP's mean charges of an element differed by 0.01 e in the median, and by about 0.3 e at most, in perchlorates, where our DFT code's match a calculation with all the electrons."}, "notes": ["Sites are numbered by element in the order of the structure's list, and are given only where an element's atoms differ by 0.05 e or more.", "A Bader charge is not an oxidation state: in a salt it's usually smaller, and in an alloy it also counts how the atoms share the space.", "Our own script averages the atoms' charges, and gives any maximum of the density on a bond between two like atoms of a non-metal or metalloid to those atoms.", "Electrons between the atoms, as in an electride, count as an atom's unless the density has a maximum there.", "The values leave out spin–orbit coupling."], "structure": {"cell": {"a": 5.659, "c": 9.852}, "sites": [["K", "4f", "1/3", "2/3", 0.0605], ["Au", "2a", 0, 0, 0], ["Au", "6h", 0.833, 0.666, 0.25]], "relaxed_in": "r²SCAN", "starting_structure": "a measured one from the Crystallography Open Database"}, "values": {"mean_charges_e": {"K": 0.76, "Au": -0.38}, "charges_of_unlike_sites_e": {"Au1": -0.42, "Au2": -0.36}, "mean_basin_volumes_Å3": {"K": 18.2, "Au": 25.1}}, "ground_state": {"method": "r²SCAN", "program": "our DFT code", "energy_above_hull_meV_per_atom": 0, "magnetic_order": "none"}, "run_times": {"this_property": ["Our DFT code, r²SCAN single point with Bader charges (12 atoms, 405 k-points): 25 s on 4 vCPUs (AMD EPYC)."]}}